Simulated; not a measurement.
{"formula": "CuAlSe2", "space_group": "I-42d", "property": "point defect", "of": {"defect": "F on Se's site"}, "method": {"name": "HSE06 supercell at one k-point, with the atoms held where r²SCAN left them after a search in PBEsol, and corrected for its size", "program": "VASP 6.6.1, with our DFT code for the band gap and the permittivities, and pydefect 0.10.1 for the correction", "known_error": "Twenty donors' levels were 0.13 eV from measured ones on average, but the eight deeper than 0.1 eV were 0.3 off and the worst 1.2."}, "notes": ["Charges from +1 to −1 were calculated, in a supercell of 48 atoms whose images lie 10.4 Å apart. There, at one k-point, VASP relaxed nine defect structures with PBEsol, and then, with r²SCAN, the best at each charge that the defect held. A relaxation stops, often at its first step in the second functional, once it is predicted to gain under 4 meV more in the first or 8 meV in the second, and that gain is counted. One that runs out of steps may have up to 50 meV left. The size correction (after Kumagai and Oba) uses a static permittivity of 8.8 to 9.0 by axis.", "Only the nearest neighbours are listed, so longer bonds may be left out.", "The remaining notes are on the crystal's structure and ground state.", "r²SCAN puts Cu's and Ag's filled d levels too high, so such a compound's gap is typically 0.6 to 1.1 eV too narrow, and can close."], "values": {"host_band_gap_eV": 2.28, "stable_charges": [1, -1], "transition_levels": [{"charges": "+1/-1", "above_valence_band_eV": 1.64, "below_conduction_band_eV": 0.64}]}, "structure": {"cell": {"a": 5.595, "c": 11.046}, "sites": [["Cu", "4a", 0, 0, 0], ["Al", "4b", 0, 0, 0.5], ["Se", "8d", 0.2526, 0.25, 0.125]], "relaxed_in": "r²SCAN", "starting_structure": "a measured one from the Crystallography Open Database"}, "ground_state": {"method": "r²SCAN", "program": "our DFT code", "energy_above_hull_meV_per_atom": 0, "magnetic_order": "none"}, "notes_on_the_results": {"notes": ["VASP then ran HSE06 on four of the defect's structures and on the perfect cell, with the atoms held. Those are the states that were stable in r²SCAN or might become so, and the hybrid hasn't tested any other charge. The valence-band top is the perfect cell's highest level, moved by r²SCAN's step from its k-point to the true top, and the gap of 2.3 eV is HSE06's by our DFT code.", "As the Fermi level rises through the gap, the defect's charge goes from +1 to −1. (+1/−1) lies 1.64 eV above the valence-band top and 0.64 eV below the conduction-band bottom. It takes more than one electron at once (negative U), and there the charge 0 lies 0.33 eV higher.", "Counting from the valence-band top, the study from r²SCAN's energies, in the same gap, has (+1/−1) at 1.63 eV.", "At a charge of +1, it has 2 Al at 1.87 Å, where Se had 2 Al at 2.40 Å and 2 Cu at 2.42 Å, and lies 1.0 Å off the site. At a charge of −1, it has 1 Al at 1.69 Å, where Se had 2 Al at 2.40 Å and 2 Cu at 2.42 Å, and lies 1.1 Å off the site, and one Cu atom has moved 1.1 Å off its site."]}, "run_times": {"this_property": ["Our DFT code, r²SCAN single point (8 atoms, 75 k-points): 9 s on 4 vCPUs (Intel Xeon).", "Our DFT code, HSE06 single point with band energies (8 atoms, 75 k-points, bands at 1 k-point): 74 s on 16 vCPUs (Intel Xeon).", "Our DFT code, r²SCAN single point with band energies (8 atoms, 147 k-points, bands at 4 k-points): 14 s on 4 vCPUs (Intel Xeon).", "Our DFT code, r²SCAN DFPT Γ-point phonons, permittivity and Born charges with their ground state (8 atoms, 5×5×5 k-mesh, 6×6×6 k-mesh for the field's response in a reduced basis): 4.8 min on 16 vCPUs (Intel Xeon).", "pydefect, finite-size charge corrections, 16 runs: 2 to 3 s each on 4 vCPUs (AMD EPYC), summing to 38 s.", "Its runs, timed or not, include those on the perfect crystal, and the semilocal search for the defect's structures."]}}